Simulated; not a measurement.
{"title": "Selective deposition: binding and first reactions of SiMe₃(NMe₂) [(dimethylamino)trimethylsilane] on hydroxylated rutile SnO₂(110), with 4.7 terminal OH and 4.7 bridging OH per nm²", "notation": "A star marks what is bound to the surface. Me is methyl and NMe₂ is dimethylamido.", "series": [{"series": "Selective deposition: SiMe₃(NMe₂) [(dimethylamino)trimethylsilane] on each surface", "what_changes": "the surface"}, {"series": "Selective deposition: each inhibitor on hydroxylated rutile SnO₂(110), with 4.7 terminal OH and 4.7 bridging OH per nm²", "what_changes": "the inhibitor"}], "method": {"slab": "The slab was cut from the bulk crystal, with 4 trilayers, of which the lowest 2 are held. Water was split on it, at places that were sought with the learned potential PET-MAD and ranked in r²SCAN+rVV10. Its back has the same ending, which is held too. For this record DFT relaxed all but the 90 held atoms of the slab's 180 (Sn₄₈H₂₄O₁₀₈), in a periodic cell of 11.71 by 11.71 Å at 70° (1.29 nm²) that is 35 Å high.", "dft": "Plane-wave PAW DFT, with a cutoff of 540 eV (around which the plane waves fade out), the Γ point alone, Gaussian smearing of 0.01 eV and a dipole correction. Each gas is one molecule in a box, at the same cutoff. Structures were converged on r²SCAN+rVV10's own forces, to 0.03 eV/Å unless a doubt says otherwise, by our optimiser, in which a learned potential only chooses the next point. Each energy is then a single point with a search for lower electronic states, magnetic ones included. The values in HSE06-D3(BJ), optB88-vdW, rev-vdW-DF2 and ωB97M-V are such single points on r²SCAN+rVV10's structures, and not those methods' own minima or saddles. ωB97M-V was run only where r²SCAN+rVV10 gives the slab a gap of over 1.2 eV in all the states concerned.", "search_for_poses": "Poses of the whole molecule were proposed by the learned potential PET-MAD-S 1.6.0 and another learned potential, from 240 starts and by brief heating. DFT relaxed 6 of the lowest. The bound state is the lowest that stayed whole, of those and of the reactions' own starts, and a lower one may exist.", "search_for_reactions": "The sorts of reaction were chosen by rule, from the molecule's groups and the face's sites. Each was searched with the potential PET-MAD (PET-MAD-S 1.6, learned from r²SCAN without spin), with D3(BJ) added, from many docked starts at a few sites of each kind and from the lowest poses, by climbing from half-made bonds and by driving them. A second search with a learned potential proposed further paths. DFT followed the likeliest paths of the likeliest sorts, going by their tops and by how firmly their products are held. A product is its own path's, and a lower one may lie at another site. A saddle has a negative curvature in DFT, and was followed down on both sides. No barrier was searched for between the gas, the bound state and a path's own start, unless its outcome or doubts say so. A lower path, or another reaction altogether, may exist.", "warnings": "The optimiser's points go through the program's interface for dynamics, which can warn of a trajectory's energy whenever the search jumps to an unrelated structure. A real change of electronic state at a given structure shows against its single point, and is then listed as a doubt.", "states": "All of these are r²SCAN+rVV10's, unless a key names another method. An atom's number is its place in the cell, and a bonded neighbour is any atom within about 1.3 times the sum of the covalent radii, which at a saddle can be a mere contact. Energies count from the surface before the step, with any arriving gas far away. An imaginary wavenumber is from DFT's curvature along a direction that the optimiser's model gave, so its size is a lower limit. A slab's gap and edges are those of the whole thin slab at its k-points, surface states and underside included, so they aren't the material's own. Where a molecule has no bound empty level, its LUMO is a state of its box. The dipole is the whole cell's, and is positive where its positive end is on top. Lists of vibrations hold the other atoms still, and so can give a smaller imaginary one. Positions are those of the molecule and the atoms that hold it, with the vacuum along +z."}, "known_errors": ["This method's transition states missed our check against measurements: r²SCAN+rVV10 put 18 of 19, mostly of small molecules on silicon and metals, lower against the gas than experiments do, and was off by 0.38 eV on average (76% of their mean size, or 3.7 decades in a rate at 250 °C), and rev-vdW-DF2 by 0.30 eV (59%). A second check judged r²SCAN+rVV10's mean errors by pass marks that we fixed beforehand. Its measurements are mostly of small molecules, and its desorptions mostly of weakly bound ones, near 200 K. The 55 free-energy barriers to desorption from metals were 22% off, mostly too high, which passes, but is no better than guessing one value for all (rev-vdW-DF2 was 30% off, mostly too low, and misses). Without Au and Ag r²SCAN+rVV10's error is 32%, which would miss. The 31 on bare oxides and graphite were 18% off, which passes (rev-vdW-DF2 was 29% off, and misses). The 20 prefactors of desorption were 1.5 decades off, mostly too high, which only just passes, but is no better than guessing one value for all. The 16 free-energy barriers to a first reaction on metals were 26% off, mostly too low, which misses (rev-vdW-DF2 was 26% off, mostly too low, and misses). The 14 free-energy barriers to a layer's decomposition on metals were 51% off, mostly too high, which misses, and is no better than guessing one value for all (rev-vdW-DF2 was 50% off, and misses). The worst was four times too high, in a perfect layer that left its fragments no free site, and 3 more layers gave no value. The 10 chances that a precursor reacts at a collision were 4.2 decades off, too high in 8, which misses, and is no better than guessing one value for all (rev-vdW-DF2 was 4.0 decades off, too high in 8, and misses). About half of those references are our estimates from the dose that saturates a face, whereas the calculation is for its best site. The 12 chances that H₂ or CH₄ reacts at a collision with a metal were 1.6 decades off, too high in 12, which passes (rev-vdW-DF2 was 1.0 decades off, too high in 10, and passes). The 43 full layers' densities were 27% off, which misses. On metals the outcome was right for 42 of 43 molecules that react on heating, and 18 of 27 that leave whole, which misses. Another 5 of its slowest cases hadn't ended. No rate was checked for a precursor of Mo, Ru or Hf, on a native oxide, or for any precursor on a layer.", "In r²SCAN+rVV10, 39 bound states moved by 0.02 eV on average (1% of the binding), and by 0.2 eV at most. The tops of 34 fastest reactions moved by 0.11 eV (11% of the barrier): four were lower by 0.1 to 0.5 eV, and three were higher, the worst by 0.8 and 1.2 eV. Once a slower reaction's top fell by 0.5 eV, which made it the fastest. Both searches share their potentials and their rules for sites, so they can miss the same path.", "Outside the rates, energies are electronic ones, extrapolated to no smearing, with no zero-point, thermal or entropy terms and no spin–orbit coupling. They hold for this slab and coverage, and the slab's size wasn't varied for this case.", "The face is one ideal slab, without steps, defects or impurities other than any that its description names, and it carries one such molecule in each cell.", "These are calculated steps on ideal slabs, and no forecast of whether or where a film grows, even where the methods agree. A rule that we built on such steps called 22 of 50 published cases of selective deposition rightly (44%), where always saying “no selectivity” gets 25."], "doubts": ["Binding on this face changes with the number of layers. On the bare slab, split water is bound about 0.1 eV (6%) more weakly than with five or six."], "binding": {"value": {"quantity": "adsorption energy, which is negative where it binds. With its sign turned it's the barrier to desorption, if none lies in the way of adsorption", "eV": {"r²SCAN+rVV10": -0.79, "HSE06-D3(BJ)": -0.82, "optB88-vdW": -0.92, "rev-vdW-DF2": -0.72}, "agreement": "The slab's 4 methods with dispersion agree on the sign, and span 0.20 eV, or 25% of r²SCAN+rVV10's value."}, "relaxed_poses_above_the_lowest_in_r²SCAN+rVV10_eV": "0.00 (it reacted), 0.27 (it reacted), 0.32 (it reacted), 0.42 (it reacted), 0.53, 0.75. These are the relaxations' own energies, before any search for a lower magnetic state.", "held_by": "1 hydrogen bond between its N and the face's H", "shortest_distances_Å": {"its N to the face's H": 1.76}, "states": {"the surface alone": {"bonded_neighbours_Å": {"H175": "O174 0.97"}, "bader_charges_e": {"H175": 0.59}, "gap_eV": {"r²SCAN+rVV10": 2.29, "HSE06-D3(BJ)": 3.39}, "band_edges_from_the_vacuum_eV": {"r²SCAN+rVV10": {"highest_filled": -7.49, "lowest_empty": -5.2}, "HSE06-D3(BJ)": {"highest_filled": -8.39, "lowest_empty": -5.0}}, "dipole_e_Å": -0.01}, "the free molecule": {"bonded_neighbours_Å": {"Si181": "N195 1.73, C182 1.87, C186 1.87, C190 1.88", "N195": "C194 1.45, C196 1.45, Si181 1.73"}, "bader_charges_e": {"Si181": 3.02, "N195": -1.51}, "homo_lumo_gap_eV": {"r²SCAN+rVV10": 4.76, "HSE06-D3(BJ)": 5.12}}, "the bound molecule": {"bonded_neighbours_Å": {"H175": "O174 1.00", "Si181": "N195 1.76, C182 1.86, C186 1.87, C190 1.87", "N195": "C196 1.46, C194 1.47, Si181 1.76"}, "bader_charges_e": {"H175": 0.61, "Si181": 3.0, "N195": -1.48, "sum over the atoms from the gas": 0.07}, "gap_eV": {"r²SCAN+rVV10": 0.69, "HSE06-D3(BJ)": 1.55}, "dipole_e_Å": 0.27}}, "vibrations": {"method": "r²SCAN+rVV10, harmonic, with imaginary wavenumbers written as negative", "moving_atoms": "C5H16NSi", "zero_point_energy_less_the_reactants_eV": 0.03, "wavenumbers_per_cm": [3113, 3110, 3102, 3100, 3098, 3097, 3095, 3094, 3061, 3055, 3023, 3018, 3016, 2955, 2948, 2854, 1516, 1500, 1489, 1476, 1467, 1454, 1453, 1449, 1446, 1442, 1435, 1424, 1281, 1275, 1270, 1265, 1176, 1170, 1129, 1097, 1072, 970, 918, 856, 851, 850, 764, 749, 694, 683, 673, 667, 585, 392, 353, 332, 251, 243, 233, 217, 210, 200, 169, 157, 154, 140, 101, 90, 65, 60, 46, 38, 22]}, "positions_Å": "O174 5.73 8.92 20.45; H175 5.60 8.26 21.19; Si181 7.02 8.01 23.51; C182 8.48 7.55 22.44; H183 8.30 7.80 21.39; H184 9.37 8.09 22.76; H185 8.70 6.48 22.49; C186 6.85 9.87 23.66; H187 7.83 10.32 23.82; H188 6.21 10.16 24.49; H189 6.43 10.31 22.75; C190 7.23 7.28 25.22; H191 6.38 7.50 25.87; H192 8.13 7.67 25.70; H193 7.34 6.19 25.18; C194 5.56 5.97 22.41; N195 5.57 7.40 22.73; C196 4.30 7.80 23.35; H197 6.49 5.69 21.91; H198 4.73 5.76 21.72; H199 5.43 5.35 23.30; H200 4.30 8.87 23.55; H201 4.11 7.27 24.30; H202 3.48 7.58 22.67"}, "reactions": [{"sort": "exchange of its NMe₂ with the face's O–H", "equation": "O–H* + SiMe₃(NMe₂) → O–SiMe₃* + HNMe₂", "reacting_bonds": {"where_the_path's_search_began": "at an OH bonded to one Sn, with the proton of a neighbour, an OH bonded to two Sn", "bonds_to_form": ["H167–N195", "Si181–O174"], "bonds_to_break": ["O161–H167"], "bonds_free_to_break_or_stay": ["Si181–N195"]}, "outcome": "One saddle was found on the path. At the path's start a proton had already moved. Driven back in DFT, that met no clear barrier. DFT relaxed another start at this site to a minimum with the by-product still adsorbed, and that gives the products on the surface. No way to it was joined. The by-product was then taken away and the rest relaxed by DFT, with no saddle for its leaving searched for.", "doubts": ["Some of these results are doubtful; see the notes after them."], "values": [{"quantity": "barrier, from the bound molecule to the highest saddle", "eV": {"r²SCAN+rVV10": 0.72, "HSE06-D3(BJ)": 0.73, "optB88-vdW": 0.72, "rev-vdW-DF2": 0.77}, "agreement": "The slab's 4 methods with dispersion span 0.05 eV, or 7% of r²SCAN+rVV10's value."}, {"quantity": "energy of the highest saddle, from the reactants apart", "eV": {"r²SCAN+rVV10": -0.07, "HSE06-D3(BJ)": -0.1, "optB88-vdW": -0.2, "rev-vdW-DF2": 0.06}, "agreement": "The slab's 4 methods with dispersion disagree on the sign, and span 0.26 eV, about a value near zero."}, {"quantity": "largest rise to a saddle on the path itself, between the two states that give it in r²SCAN+rVV10", "definition": "The energy of the saddle less that of the path's start.", "eV": {"r²SCAN+rVV10": 0.84, "HSE06-D3(BJ)": 0.84, "optB88-vdW": 0.8, "rev-vdW-DF2": 0.82}, "agreement": "The slab's 4 methods with dispersion span 0.04 eV, or 5% of r²SCAN+rVV10's value."}, {"quantity": "reaction energy with all the products on the surface, from the reactants apart", "eV": {"r²SCAN+rVV10": -1.21, "HSE06-D3(BJ)": -1.29, "optB88-vdW": -1.35, "rev-vdW-DF2": -1.06}, "agreement": "The slab's 4 methods with dispersion agree on the sign, and span 0.29 eV, or 24% of r²SCAN+rVV10's value."}, {"quantity": "reaction energy with the by-product in the gas, from the reactants apart", "eV": {"r²SCAN+rVV10": -0.8, "HSE06-D3(BJ)": -0.89, "optB88-vdW": -0.83, "rev-vdW-DF2": -0.69}, "agreement": "The slab's 4 methods with dispersion agree on the sign, and span 0.20 eV, or 25% of r²SCAN+rVV10's value."}, {"quantity": "desorption energy of the by-product, which includes the surface's relaxation afterwards, with no barrier searched for", "eV": {"r²SCAN+rVV10": 0.41, "HSE06-D3(BJ)": 0.4, "optB88-vdW": 0.52, "rev-vdW-DF2": 0.38}, "agreement": "The slab's 4 methods with dispersion agree on the sign, and span 0.14 eV, or 34% of r²SCAN+rVV10's value."}], "notes": ["Where two minima follow each other on the path, the saddle between them wasn't located. They can differ in conformation or in bonding."], "states": [{"state": "the path's start", "is": "a minimum", "energy_eV": -0.9, "lengths_Å": {"H167–N195": 1.1, "Si181–O174": 3.82, "O161–H167": 1.49, "Si181–N195": 1.84}, "bonded_neighbours_Å": {"O161": "Sn147 2.02, Sn150 2.02", "H167": "N195 1.10", "O174": "H175 0.97, Sn144 2.00", "Si181": "N195 1.84, C182 1.85, C190 1.85, C186 1.86", "N195": "H167 1.10, C194 1.49, C196 1.49, Si181 1.84"}, "bader_charges_e": {"O161": -1.28, "H167": 0.54, "O174": -1.23, "Si181": 2.98, "N195": -1.4, "sum over the atoms from the gas": 0.3}, "gap_eV": {"r²SCAN+rVV10": 2.17, "HSE06-D3(BJ)": 3.27}, "dipole_e_Å": 1.01}, {"state": "intermediate 1", "is": "a minimum", "energy_eV": -0.79, "lengths_Å": {"H167–N195": 1.06, "Si181–O174": 3.21, "O161–H167": 2.5, "Si181–N195": 1.85}}, {"state": "the saddle", "is": "a saddle", "energy_eV": -0.07, "lengths_Å": {"H167–N195": 1.02, "Si181–O174": 1.82, "O161–H167": 1.86, "Si181–N195": 2.4}, "angles_deg": {"O161–H167–N195": 150, "Si181–N195–H167": 103, "N195–Si181–O174": 75}, "imaginary_wavenumber_per_cm": 113, "bonded_neighbours_Å": {"O161": "Sn147 1.99, Sn150 1.99", "H167": "N195 1.02", "O174": "H175 0.99, Si181 1.82, Sn144 2.17", "Si181": "O174 1.82, C190 1.87, C186 1.89, C182 1.90", "N195": "H167 1.02, C194 1.47, C196 1.47"}, "bader_charges_e": {"O161": -1.26, "H167": 0.44, "O174": -1.41, "Si181": 2.96, "N195": -1.11}, "gap_eV": {"r²SCAN+rVV10": 1.38, "HSE06-D3(BJ)": 2.21}, "dipole_e_Å": 0.42}, {"state": "intermediate 2", "is": "a minimum", "energy_eV": -0.78, "lengths_Å": {"H167–N195": 1.01, "Si181–O174": 1.71, "O161–H167": 2.36, "Si181–N195": 4.02}}, {"state": "the path's end", "is": "a minimum", "energy_eV": -0.79, "lengths_Å": {"H167–N195": 1.02, "Si181–O174": 1.71, "O161–H167": 2.02, "Si181–N195": 4.6}, "bonded_neighbours_Å": {"O161": "Sn150 1.99, Sn147 1.99", "H167": "N195 1.02", "O174": "H175 1.01, Si181 1.71, Sn144 2.17", "Si181": "O174 1.71, C186 1.85, C190 1.86, C182 1.86", "N195": "H167 1.02, C194 1.45, C196 1.45"}, "bader_charges_e": {"O161": -1.25, "H167": 0.41, "O174": -1.46, "Si181": 3.03, "N195": -1.08}, "gap_eV": {"r²SCAN+rVV10": 0.16, "HSE06-D3(BJ)": 0.93}, "dipole_e_Å": 0.36}, {"state": "the leaving gas", "is": "a molecule of C₂H₇N", "lengths_Å": {"H167–N195": 1.01}, "bonded_neighbours_Å": {"H167": "N195 1.01", "N195": "H167 1.01, C194 1.45, C196 1.45"}, "bader_charges_e": {"H167": 0.34, "N195": -1.03}, "homo_lumo_gap_eV": {"r²SCAN+rVV10": 5.15, "HSE06-D3(BJ)": 5.61}}, {"state": "the products together on the surface", "bonded_neighbours_Å": {"O161": "H175 0.99, Sn150 2.10, Sn147 2.11", "H167": "N195 1.01", "O174": "Si181 1.66, Sn144 2.00", "Si181": "O174 1.66, C182 1.86, C190 1.86, C186 1.88", "N195": "H167 1.01, C196 1.45, C194 1.45"}, "bader_charges_e": {"O161": -1.27, "H167": 0.35, "O174": -1.51, "Si181": 3.05, "N195": -1.03}, "gap_eV": {"r²SCAN+rVV10": 0.22, "HSE06-D3(BJ)": 0.96}, "dipole_e_Å": 0.11}, {"state": "the product without its by-product", "bonded_neighbours_Å": {"O161": "H175 1.00, Sn150 2.11, Sn147 2.11", "O174": "Si181 1.66, Sn144 2.01", "Si181": "O174 1.66, C182 1.86, C190 1.87, C186 1.88"}, "bader_charges_e": {"O161": -1.27, "O174": -1.52, "Si181": 3.05}, "gap_eV": {"r²SCAN+rVV10": 1.78, "HSE06-D3(BJ)": 2.66}, "dipole_e_Å": 0.07}], "vibrations_at_its_top": {"method": "r²SCAN+rVV10, harmonic, with imaginary wavenumbers written as negative", "moving_atoms": "C5H17NO2Si", "zero_point_energy_less_the_reactants_eV": 0.14, "wavenumbers_per_cm": [3328, 3274, 3186, 3128, 3122, 3115, 3112, 3094, 3090, 3083, 3062, 3058, 3019, 3011, 3008, 3006, 2985, 1514, 1506, 1498, 1485, 1476, 1469, 1462, 1457, 1451, 1449, 1446, 1444, 1425, 1363, 1307, 1278, 1269, 1259, 1224, 1134, 1080, 1065, 1030, 913, 866, 853, 828, 789, 761, 708, 689, 673, 656, 629, 585, 567, 544, 448, 412, 393, 361, 311, 295, 291, 280, 265, 257, 250, 229, 193, 181, 158, 134, 114, 106, 96, 89, 64, 53, 33, -121]}, "positions_Å": {"the saddle": "Sn144 5.91 8.29 18.52; Sn147 2.72 10.16 18.47; Sn150 5.25 11.93 18.51; O161 4.00 10.98 19.75; H167 4.13 9.93 21.28; O174 5.59 8.26 20.67; H175 4.69 7.84 20.70; Si181 6.12 8.31 22.41; C182 7.92 7.83 22.02; H183 8.65 8.54 22.41; H184 8.11 6.90 22.57; H185 8.15 7.62 20.98; C186 6.53 9.37 23.92; H187 7.27 8.79 24.48; H188 5.68 9.56 24.57; H189 7.00 10.32 23.68; C190 5.23 6.79 23.03; H191 4.18 6.96 23.29; H192 5.73 6.45 23.94; H193 5.27 5.99 22.29; C194 3.06 9.42 22.94; N195 4.30 9.86 22.29; C196 4.60 11.25 22.67; H197 2.74 8.46 22.53; H198 2.25 10.14 22.80; H199 3.23 9.30 24.01; H200 5.53 11.57 22.20; H201 4.70 11.34 23.75; H202 3.80 11.92 22.33", "the product without its by-product": "Sn144 5.90 8.30 18.55; Sn147 2.68 10.12 18.45; Sn150 5.30 11.96 18.43; O161 4.08 10.92 19.80; O174 5.66 8.79 20.48; H175 4.61 10.18 20.22; Si181 5.66 8.20 22.03; C182 5.68 6.35 22.13; H183 6.61 5.94 21.74; H184 5.60 6.05 23.18; H185 4.84 5.90 21.59; C186 7.21 8.82 22.89; H187 7.22 8.45 23.92; H188 7.26 9.92 22.96; H189 8.12 8.46 22.42; C190 4.17 8.93 22.87; H191 4.15 10.02 22.80; H192 4.15 8.67 23.94; H193 3.25 8.55 22.42"}, "notes_on_the_results": {"doubts": ["Another proposed path, which might be lower, came to nothing in DFT. A fragment took another site first."]}}, {"sort": "a reaction in which the face's O–H bond parts", "equation": "SiMe₃(NMe₂) → SiC₅H₁₅N(H)*, with what it took from the face in brackets", "reacting_bonds": {"where_the_path's_search_began": "as in a pose that reacted while it was relaxed", "bonds_to_form": ["N195–H163"], "bonds_to_break": ["O157–H163"]}, "outcome": "No barrier was found along this path. DFT followed it downhill to the reacted state. It starts 0.38 eV below the reactants apart, with the gas's nearest atom 2.5 Å from one of the surface's.", "values": [{"quantity": "reaction energy with all the products on the surface, from the reactants apart", "eV": {"r²SCAN+rVV10": -1.0, "HSE06-D3(BJ)": -1.01, "optB88-vdW": -1.09, "rev-vdW-DF2": -0.84, "ωB97M-V": -1.02}, "agreement": "The slab's 5 methods with dispersion agree on the sign, and span 0.25 eV, or 25% of r²SCAN+rVV10's value."}], "states": [{"state": "the path's end", "is": "a minimum", "energy_eV": -1.0, "lengths_Å": {"N195–H163": 1.09, "O157–H163": 1.54}, "bonded_neighbours_Å": {"O157": "Sn146 2.02, Sn145 2.02", "H163": "N195 1.09", "N195": "H163 1.09, C194 1.49, C196 1.49, Si181 1.84"}, "bader_charges_e": {"O157": -1.28, "H163": 0.54, "N195": -1.4, "sum over the atoms from the gas": 0.32}, "gap_eV": {"r²SCAN+rVV10": 2.28, "HSE06-D3(BJ)": 3.38}, "dipole_e_Å": 1.03}]}], "other_sorts_that_were_searched": [{"sort": "a reaction in which its Si–C bond parts", "equation": "SiMe₃(NMe₂) → SiC₅H₁₅N*, with new covalent bonds", "outcome": "A proposed pose had this reaction, but DFT found no way to it from the gas."}], "rates": {"about": "Rates are by transition-state theory, from each named method's energies on r²SCAN+rVV10's structures, with a value for each temperature. The spread is the range of the methods' logarithms. rev-vdW-DF2 and optB88-vdW are close kin, so their agreement shows little. Gases are ideal, with their translation, rigid rotation, symmetry number and spin. Calculated vibrations are r²SCAN+rVV10's harmonic ones, of the whole molecule and of the surface's light atoms that it engages. A small imaginary one counts as real, and any under 50 cm⁻¹ is raised to that. Estimated vibrations come from a rule of ours, which turns a gas's rigid motions into soft vibrations and is fitted to calculated ones, so their prefactors are only typical ones. On 919 calculated states, most of them outside that fit, it misses the free energy's thermal part by 12% on average (about 13-fold in a rate at 280 °C), and by far more with bulky ligands, so it's shifted to match a like calculated state where there is one. Every site is taken to cover 0.2 nm², to match the calculated one, to ignore its neighbours and to trap each molecule that strikes it while it's empty. Desorption follows from that by detailed balance. “At once” marks a constant over kT/h, about 10¹³ s⁻¹, where this theory fails and no spread is given. A reaction's rate is how fast an unreacted site is converted for good, if that were its only reaction. A product can fall back until its by-product leaves, or until a further step uses it up, which is assumed to take a second. Only the time that a site spends unreacted is counted, so a rate can exceed that step's. A reaction with no barrier, whose product lies below the bound molecule, is taken straight from the gas, with no wait as that molecule, so its rate is an upper limit. The rate includes the wait for a molecule, so it can't exceed the collisions, and methods that all reach that limit may still differ on the barrier. Tunnelling, other conformers and a weakly bound molecule's free gliding are left out, so the spread isn't the whole error. These are single steps on an ideal face, and not rates of growth.", "celsius": [150, 250, 350, 450], "gas_pressure_Pa": 10, "log10_collisions_with_a_site_per_second": [4.4, 4.3, 4.3, 4.3], "the_whole_molecule": {"vibrations": "calculated", "entropy_of_adsorption_J_per_mol_K_at_250_C_and_1_bar": -184, "desorption": {"log10_prefactor_per_second_at_250_C": 17.7, "arrhenius_activation_energy_eV_at_250_C": {"r²SCAN+rVV10": 0.69, "rev-vdW-DF2": 0.62, "optB88-vdW": 0.82, "HSE06-D3(BJ)": 0.72}, "log10_rate_constant_per_second": {"r²SCAN+rVV10": [9.5, 11.1, 12.2, 12.9], "rev-vdW-DF2": [10.4, 11.8, 12.7, "at once"], "optB88-vdW": [8.0, 9.8, 11.1, 12.0], "HSE06-D3(BJ)": [9.1, 10.8, 11.9, 12.6], "spread": [2.4, 2.0, 1.6, null]}}, "log10_share_of_sites_taken_if_it_did_not_react": {"r²SCAN+rVV10": [-5.2, -6.8, -7.9, -8.6], "rev-vdW-DF2": [-6.0, -7.5, -8.4, -9.1], "optB88-vdW": [-3.6, -5.5, -6.8, -7.7], "HSE06-D3(BJ)": [-4.7, -6.4, -7.6, -8.4], "spread": [2.4, 2.0, 1.6, 1.4]}}, "reactions": [{"equation": "O–H* + SiMe₃(NMe₂) → O–SiMe₃* + HNMe₂", "vibrations": "calculated", "over_its_transition_state_from_the_bound_molecule": {"log10_prefactor_per_second_at_250_C": 11.3, "arrhenius_activation_energy_eV_at_250_C": {"r²SCAN+rVV10": 0.8, "rev-vdW-DF2": 0.85, "optB88-vdW": 0.8, "HSE06-D3(BJ)": 0.81}, "log10_rate_constant_per_second": {"r²SCAN+rVV10": [1.8, 3.6, 4.8, 5.7], "rev-vdW-DF2": [1.2, 3.1, 4.4, 5.4], "optB88-vdW": [1.8, 3.6, 4.8, 5.7], "HSE06-D3(BJ)": [1.7, 3.5, 4.8, 5.7], "spread": [0.6, 0.5, 0.4, 0.3]}}, "log10_reverse_rate_constant_per_second": {"r²SCAN+rVV10": [-3.6, -0.9, 0.9, 2.3], "rev-vdW-DF2": [-3.4, -0.7, 1.1, 2.4], "optB88-vdW": [-3.7, -1.0, 0.8, 2.2], "HSE06-D3(BJ)": [-4.2, -1.4, 0.5, 1.9], "spread": [0.8, 0.7, 0.6, 0.5]}, "desorption_of_its_by_product": {"log10_prefactor_per_second_at_250_C": 15.7, "arrhenius_activation_energy_eV_at_250_C": {"r²SCAN+rVV10": 0.3, "optB88-vdW": 0.42, "HSE06-D3(BJ)": 0.29}, "log10_rate_constant_per_second": {"r²SCAN+rVV10": [12.0, 12.7, "at once", "at once"], "rev-vdW-DF2": [12.4, "at once", "at once", "at once"], "optB88-vdW": [10.7, 11.7, 12.3, 12.7], "HSE06-D3(BJ)": [12.1, 12.8, "at once", "at once"], "spread": [1.7, null, null, null]}}, "log10_chance_that_a_colliding_molecule_reacts_before_it_leaves": {"r²SCAN+rVV10": [-7.8, -7.5, -7.3, -7.2], "rev-vdW-DF2": [-9.2, -8.7, -8.3, -8.0], "optB88-vdW": [-6.2, -6.2, -6.2, -6.2], "HSE06-D3(BJ)": [-7.4, -7.2, -7.1, -7.0], "spread": [3.0, 2.5, 2.1, 1.8]}, "log10_rate_per_site_per_second_if_it_were_the_only_reaction": {"r²SCAN+rVV10": [-3.4, -3.2, -3.0, -2.9], "rev-vdW-DF2": [-4.8, -4.4, -4.0, -3.8], "optB88-vdW": [-1.8, -1.9, -2.0, -2.0], "HSE06-D3(BJ)": [-3.0, -2.9, -2.8, -2.7], "spread": [3.0, 2.5, 2.0, 1.8]}}, {"equation": "SiMe₃(NMe₂) → SiC₅H₁₅N(H)*, with what it took from the face in brackets", "note": "No barrier was found on the path to its product. By r²SCAN+rVV10 at 150 °C its product mostly falls back, so its rate rests on the assumed further step, and would be higher if that is quicker.", "vibrations": "calculated and estimated", "log10_rate_per_site_per_second_if_it_were_the_only_reaction": {"r²SCAN+rVV10": [-4.8, -6.8, -8.2, -9.2], "rev-vdW-DF2": [-6.7, -8.4, -9.5, -10.3], "optB88-vdW": [-3.8, -6.0, -7.5, -8.6], "HSE06-D3(BJ)": [-4.7, -6.7, -8.1, -9.1], "spread": [2.9, 2.4, 2.0, 1.7]}}]}, "run_times": ["placing of the adsorbate's starts, by geometry alone: 7 s on 4 vCPUs (AMD EPYC).", "relaxations with a learned potential, and not DFT, 2 runs (202 atoms): 2 to 47 s each on one shared H100.", "anneals by molecular dynamics, and relaxations with a learned potential, and not DFT, 4 runs (192 to 202 atoms): 36 to 75 s each on one shared H100.", "search for poses with the learned potential PET-MAD-S 1.6.0 and D3 (202 atoms): 3,236 s on 16 vCPUs (AMD EPYC).", "r²SCAN+rVV10 relaxation, with the learned potential PET-MAD choosing the steps, 17 runs (180 to 202 atoms): 67 to 353 s each on 16 vCPUs (AMD EPYC, Intel Xeon).", "r²SCAN+rVV10 single point, with a search for lower electronic states, 19 runs (180 to 202 atoms): 93 to 438 s each on 16 vCPUs (AMD EPYC, Intel Xeon).", "r²SCAN+rVV10 relaxation of a molecule in the DFT code, with the learned potential PET-MAD choosing the steps, 2 runs (10 to 22 atoms): 37 to 83 s each on 8 vCPUs (AMD EPYC, Intel Xeon).", "r²SCAN+rVV10 single point of a molecule in the DFT code, with a search for lower electronic states, 2 runs (10 to 22 atoms): 18 to 38 s each on 8 vCPUs (AMD EPYC).", "search for the step's paths with the learned potential PET-MAD and D3(BJ) (202 atoms): 6,713 s on 16 vCPUs (Intel Xeon).", "first guesses at the step's saddles with the learned potential PET-MAD and D3(BJ) (202 atoms): 1,016 s on 16 vCPUs (AMD EPYC).", "searches for saddles and their ends with a learned potential, and not DFT, 3 runs (202 atoms): 21 to 326 s each on one shared H100.", "turning groups about their bonds, with no energies: 3 s on 4 vCPUs (AMD EPYC).", "checks of the proposed structures with the learned potential PET-MAD and D3(BJ) (202 atoms): 316 s on 8 vCPUs (Intel Xeon).", "r²SCAN+rVV10 search for saddles and their ends in the DFT code, with the learned potential PET-MAD choosing the steps, 3 runs (202 atoms): 351 to 5,080 s each on 32 vCPUs (AMD EPYC, Intel Xeon).", "rev-vdW-DF2 single point, with a search for lower electronic states, 8 runs (180 to 202 atoms): 77 to 338 s each on 16 vCPUs (AMD EPYC, Intel Xeon).", "optB88-vdW single point, with a search for lower electronic states, 8 runs (180 to 202 atoms): 94 to 338 s each on 16 vCPUs (AMD EPYC, Intel Xeon).", "HSE06-D3(BJ) single point, with a search for lower electronic states, 8 runs (180 to 202 atoms): 428 to 1,098 s each on 16 vCPUs (AMD EPYC, Intel Xeon).", "ωB97M-V single point, with a search for lower electronic states, 4 runs (180 to 202 atoms): 1,048 to 1,334 s each on 16 vCPUs (AMD EPYC).", "rev-vdW-DF2 single point of a molecule in the DFT code, with a search for lower electronic states, 2 runs (10 to 22 atoms): 13 to 22 s each on 8 vCPUs (AMD EPYC).", "optB88-vdW single point of a molecule in the DFT code, with a search for lower electronic states, 2 runs (10 to 22 atoms): 13 to 22 s each on 8 vCPUs (AMD EPYC).", "HSE06-D3(BJ) single point of a molecule in the DFT code, with a search for lower electronic states (22 atoms): 11 s on one H200.", "HSE06-D3(BJ) single point of a molecule in the DFT code, with a search for lower electronic states (10 atoms): 15 s on 8 vCPUs (AMD EPYC).", "rev-vdW-DF2 single points on 4 structures in the DFT code, with a search for lower electronic states (202 atoms): 361 s on 16 vCPUs (AMD EPYC).", "optB88-vdW single points on 4 structures in the DFT code, with a search for lower electronic states (202 atoms): 335 s on 16 vCPUs (AMD EPYC).", "HSE06-D3(BJ) single points on 4 structures in the DFT code, with a search for lower electronic states (202 atoms): 2,011 s on 16 vCPUs (AMD EPYC).", "ωB97M-V single point of a molecule in the DFT code, with a search for lower electronic states (22 atoms): 17 s on one H200.", "r²SCAN+rVV10 force constants by finite differences in the DFT code, 14 runs (180 to 202 atoms): 112 to 4,372 s each on 16 vCPUs (AMD EPYC, Intel Xeon).", "r²SCAN+rVV10 force constants by finite differences in the DFT code, 2 runs (10 to 22 atoms): 214 to 930 s each on 8 vCPUs (AMD EPYC).", "ωB97M-V single point of a molecule in the DFT code, with a search for lower electronic states (10 atoms): 81 s on 8 vCPUs (Intel Xeon).", "r²SCAN+rVV10 search for saddles and their ends in the DFT code, with the learned potential PET-MAD choosing the steps (202 atoms): 740 s on 16 vCPUs (AMD EPYC)."]}